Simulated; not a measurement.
{"property": "capture of carriers at a defect's level", "host": "β-Ga₂O₃", "formula": "Ga2O3", "space_group": "C2/m", "defect": "an interstitial O", "symbol": "O_i", "level": "(-1/-2)", "series": ["Capture at the levels of O_i in β-Ga₂O₃", "Capture at the (-1/-2) level of O_i in β-Ga₂O₃, alone and with a neighbouring defect", "Capture at the (-1/-2) level of interstitials in β-Ga₂O₃", "Capture at the (-1/-2) level of interstitial O, in several hosts"], "method": "Every value is calculated by DFT, and not measured, in our plane-wave PAW DFT code. Each is under its method's name: the screened hybrid HSE06; DD-r²SCAN, which is r²SCAN with a share of 1/ε∞ = 0.265 of unscreened exact exchange; the middle-range hybrid HISS; or plain r²SCAN, whose gap is too narrow. The cell has 170 sites, on r²SCAN's lattice, with one mean-value k-point and smooth cutoffs centred on 510 eV (HSE06 and HISS) and 540 eV (DD-r²SCAN and r²SCAN). Each charge's start came from a search of many sites, shapes and spins in r²SCAN and HSE06, on an earlier build. HSE06 relaxed those starts. To find two states that a downhill path joins, one charge's structure is then given the other charge and relaxed. Each method relaxed both states at those spins, and followed each along the line through the minima, with closed shells kept unpolarised. Lower electronic states were searched for at both minima's structures, and not at the other points. The points take a looser SCF tolerance than the default, which moved a test's energy by under 0.2 meV. Where the carrier leaves its orbital on the defect, the difference of the two curves is extended as a straight line. Levels have Kumagai and Oba's correction (Phys. Rev. B 89, 195205), and count from that method's own band edges. The ions beyond the cell are added, as a second vibration that a point charge displaces, to the relaxation energies, Huang–Rhys factors, light, barriers and cross-sections. Cross-sections follow Alkauskas, Yan and Van de Walle (Phys. Rev. B 90, 075202), on each method's anharmonic curves. All take HSE06's electron–phonon coupling with the bands within 26 meV of the edge, uncorrected for the cell's charge, and a point charge's Sommerfeld factor at HSE06's harmonic mean mass. That analysis is by our own code. There is no spin–orbit coupling, dispersion term, vibrational entropy or narrowing of the gap by vibrations.", "lab_check": {"result": "This kind missed most of the marks that were set before it was compared with measurements. Only its levels passed. The figures are HSE06's, mostly for Si, Ge and GaN, and no gate oxide or silicon nitride was checked.", "levels": "Passed in HSE06 and DD-r²SCAN, and missed in the other two. 55 of 57 were found, and missed by 0.13 eV on average (10% of the gap), and by up to 0.67. DD-r²SCAN's missed by 0.13, HISS's by 0.18 and r²SCAN's by 0.28. Differences within a host missed by 0.14 eV, which is 90% of their mean size, though those over 0.2 eV had the right sign in 93% of pairs. The only three in oxides (Ga₂O₃ and ZnO) were all about 0.4 eV too shallow (34 to 71% of their depth). HSE06's gaps of GaN and AlN are 8% too narrow, and the other hybrids' 5 to 16% too wide. Oxides' gaps may be further off.", "relaxation_energies": "Missed. 20 were too large by 0.17 eV on average (53% of the measured mean), as an offset and not a factor, and the other hybrids' were larger still. In GaN about 0.07 eV of that comes from how the measured ones are defined. Changes within a host were good to 28%, and those over 0.1 eV had the right sign in 96% of pairs. Ten phonon energies were 37% too low, largely as they leave out the ions beyond the cell.", "light": "Missed. All 16 energies were too low, by 0.45 eV on average (17%; DD-r²SCAN's missed by 12% and HISS's by 11%) and by up to 1.3 in ZnO, though changes over 0.2 eV within a host all had the right sign. Ten widths in GaN were within 11% on average, but their order was unreliable.", "cross_sections": "Missed badly. 30 of 44 got a value. The 16 that release under three times their relaxation energy were off by a median factor of 10, and by up to 10⁵. The other 14 were off by a median factor of about 6,000, and by up to 10¹⁰ or more, nearly all too low, as were all 7 at attractive centres.", "barriers": "Missed. The cross-sections' own had a value for only 11, which missed by 0.02 eV on average, or as much as their size. Of the 16 classical barriers on the curves, 8 were under 0.1 eV, and the rest were 0.12 to 2.3 eV. So a high barrier or a small cross-section here doesn't show that the real capture is slow."}, "known_error": "A random sample, of 69 levels of 25 defects, was repeated in HSE06 in a cell about twice as large, at one k-point. In gaps over 2 eV the levels moved by 0.3% of the gap on average, the relaxation energies by 1.5% of their mean and the barriers by 5% of theirs. In narrower gaps those were 1.3%, 7% and 27%, the last mostly in a few cases. Cross-sections typically moved under twofold, but at worst by over 10⁵ (in Ge). By the later, fuller set of those repeats, about one in nine distances between the minima, and one in seven Huang–Rhys factors, moved by 10% or more. Searching 26 crossings in all coordinates changed their barriers by about 20% of their mean, and lowered 5 by over 0.1 eV. In a small cell, VASP's HSE06 repeated 172 sums of the two relaxation energies to 0.3% of their mean in the wider gaps, and to 0.5% in the narrower. In one more it ended in another electronic state, and was 55% higher. A barrier that rests on an extended curve is rough. Searching 61 defects again, with three times the random moves, found a lower state at 7 of their 183 stable charges (4%).", "definitions": "Q is the mass-weighted distance along the straight line from the higher charge's minimum (x = 0) to the lower's (x = 1). A charge's relaxation energy is its energy at the other's structure above its own minimum. Its phonon energy is from the cell's curvature along Q about that minimum, and its Huang–Rhys factor counts the phonons in its relaxation. A barrier on the curves is the least classical energy at which the two states meet, with the carrier at its band's edge. Tunnelling or a crossing off the line can make a real activation energy far lower, and a repulsive centre's field adds to it. Marcus's is (released − λ)²/4λ, for the mean relaxation energy λ, where the two are within twofold. A capture is inverted if it releases more than the final charge's relaxation energy. Light's energies are vertical ones, between the level and that band's edge. They're given where they lie in the gap and both charges keep the carrier on the defect, and don't show that it glows. A width is at half height, for a Gaussian. It takes one vibration along the line for all those in the cell, and so is narrower than they would give wherever soft and stiff ones both take part. A cross-section is for direct capture by many phonons alone, into one final structure, and is the coefficient over √(3kT/m), with the density-of-states mass. It leaves out capture through excited or hydrogen-like states, other vibrations, Auger capture and light, so a real one can be far larger. The carrier is taken to be in its band, though many oxides trap holes by themselves. A host's atom between the sites, with an empty site beside it, has sometimes just swung aside by about 1 Å, with its bonds whole. A small v is a vacancy.", "notes_with_values_in_HSE06_unless_they_name_another_method": ["In this host HSE06 traps a hole with no defect, about 0.24 eV from its band's edge. So a defect binds one only by as much as its level is deeper than that.", "Some of these results are doubtful; see the notes after them."], "band_gap_eV": {"HSE06": 4.21, "DD-r²SCAN": 5.54, "HISS": 5.39, "r²SCAN": 3.02}, "level_above_valence_band_eV": {"HSE06": 3.08, "DD-r²SCAN": 3.83, "HISS": 3.68, "r²SCAN": 2.27}, "distance_between_the_minima_u½Å": {"HSE06": 5.03, "DD-r²SCAN": 6.59, "HISS": 6.6, "r²SCAN": 4.74}, "longest_move_of_an_atom_Å": {"HSE06": 0.41, "DD-r²SCAN": 0.83, "HISS": 0.83, "r²SCAN": 0.35}, "part_of_each_relaxation_energy_from_ions_beyond_the_cell_eV": 0.3, "states": [{"charge": -1, "net_spin_μB": 1, "structure_in_HSE06": "One O lies between the sites, with 4 Ga at 1.99 to 2.54 Å and 2 O at 2.13 Å.", "relaxation_energy_eV": {"HSE06": 1.92, "DD-r²SCAN": 2.2, "HISS": 2.26, "r²SCAN": 1.61}, "phonon_energy_meV": {"HSE06": 24, "DD-r²SCAN": 20, "HISS": 20, "r²SCAN": 24}, "Huang_Rhys_factor": {"HSE06": 72.0, "DD-r²SCAN": 100.0, "HISS": 100.0, "r²SCAN": 59.0}}, {"charge": -2, "net_spin_μB": 0, "structure_in_HSE06": "One O lies between the sites, with 3 Ga at 1.93 to 1.98 Å and 3 O at 2.37 to 2.48 Å. Of the host's other atoms, these have drawn together: O–Ga from 3.30 to 2.17 Å and O–Ga from 3.30 to 2.22 Å.", "relaxation_energy_eV": {"HSE06": 2.2, "DD-r²SCAN": 2.44, "HISS": 2.51, "r²SCAN": 1.89}, "phonon_energy_meV": {"HSE06": 32, "DD-r²SCAN": 34, "HISS": 35, "r²SCAN": 33}, "Huang_Rhys_factor": {"HSE06": 63.0, "DD-r²SCAN": 66.0, "HISS": 67.0, "r²SCAN": 52.0}}], "electron_capture": {"reaction": "O_i(-1) + e⁻ → O_i(-2)", "centre": "repulsive", "energy_released_eV": {"HSE06": 1.13, "DD-r²SCAN": 1.71, "HISS": 1.71, "r²SCAN": 0.75}, "Marcus's_barrier_eV": {"HSE06": 0.1, "DD-r²SCAN": 0.04, "HISS": 0.05, "r²SCAN": 0.14}, "absorbed_light_that_frees_the_carrier_eV": {"HSE06": 3.05, "DD-r²SCAN": 3.91, "HISS": 3.96, "r²SCAN": 2.35}, "doubts_on_the_cross_section": "The coupling along the line is very weak, as it is where symmetry forbids it, so other vibrations, or a band just past the edge, may carry the capture. With the coupling at O_i(-1) instead, HSE06 gives 1e-21 cm².", "direct_multiphonon_cross_section_at_300_K_cm²": {"HSE06": 2.1e-20, "r²SCAN": 1.3e-21}, "in_HSE06": {"coupling_eV_per_u½Å": 0.0037, "coupling_taken_at": "O_i(-2)", "Sommerfeld_factor_at_300_K": 0.029, "coefficient_at_300_K_cm³_per_s": 4.7e-13, "cross_section_cm²": {"150 K": 2.8e-22, "450 K": 1.3e-19}, "its_activation_energy_near_300_K_eV": 0.14}}, "hole_capture": {"reaction": "O_i(-2) + h⁺ → O_i(-1)", "centre": "attractive", "energy_released_eV": {"HSE06": 3.08, "DD-r²SCAN": 3.83, "HISS": 3.68, "r²SCAN": 2.27}, "barrier_rests_on_an_extended_curve_in": "HSE06, DD-r²SCAN, HISS and r²SCAN", "barrier_on_the_curves_eV": {"HSE06": "0.2 to 0.5, by where the extension begins", "r²SCAN": 0.08}, "Marcus's_barrier_eV": {"HSE06": 0.13, "DD-r²SCAN": 0.25, "HISS": 0.18, "r²SCAN": 0.04}, "emitted_light_eV": {"HSE06": 1.16, "DD-r²SCAN": 1.63, "HISS": 1.43, "r²SCAN": 0.67}, "its_width_at_0_K_eV": {"HSE06": 0.52, "DD-r²SCAN": 0.5, "HISS": 0.51}, "doubts_on_the_cross_section": "An attractive centre often captures much faster through its hydrogen-like states. A value over 1.1e-14 cm² passes what s-wave scattering allows at 300 K, so it only shows that the capture is very fast.", "direct_multiphonon_cross_section_at_300_K_cm²": {"r²SCAN": 4e-14}, "in_HSE06": {"coupling_eV_per_u½Å": 0.0077, "coupling_taken_at": "O_i(-1)", "Sommerfeld_factor_at_300_K": 56.0}}, "agreement_between_methods": {"the_level_lies": {"in the gap's upper half": "HSE06, DD-r²SCAN, HISS and r²SCAN"}, "the_lower_barrier_on_the_curves_is": {"the electron's": "DD-r²SCAN and HISS", "the hole's": "r²SCAN"}, "the_electron's_capture_is": {"not inverted": "HSE06, DD-r²SCAN, HISS and r²SCAN"}, "the_hole's_capture_is": {"inverted": "HSE06, DD-r²SCAN, HISS and r²SCAN"}, "range_of_λ_among_the_hybrids_as_percent_of_its_mean": 14}, "atoms_in_HSE06": {"orbital_that_takes_the_carrier": "By Löwdin's projections at x = 0.5 and one k-point, which can make like atoms differ, it has 59% on O1 (mostly p), 16% on O3 (mostly p) and 15% on O2 (mostly p), and 1% on the half of the atoms that is furthest from the defect.", "bonds_and_near_distances_that_change_most_Å_from_-1_to_-2": ["Ga3–O1 2.537 → 1.985", "O3–Ga5 2.601 → 2.170", "O2–Ga4 2.597 → 2.222", "Ga3–O5 2.080 → 2.411", "Ga3–O4 2.151 → 2.445", "O1–O2 2.13 → 2.42", "O1–O3 2.13 → 2.37", "Ga5–O7 1.908 → 2.018"], "columns": "atom | place at x = 0, in Å from the defect's middle | move to x = 1, in Å | moments at x = 0 and 1, in μB | Bader charges likewise", "nearest_atoms": ["O1 | 0.00 0.00 0.00 | -0.20 0.35 0.03 | 0.66 0.00 | -0.94 -1.37", "Ga1 | 1.52 0.70 1.08 | -0.07 -0.01 -0.11 | 0.00 0.00 | 2.02 2.01", "Ga2 | -1.53 -0.70 -1.07 | 0.05 0.03 0.06 | 0.00 0.00 | 2.02 2.01", "O2 | 1.79 0.84 -0.78 | 0.23 -0.05 -0.05 | 0.16 0.00 | -1.26 -1.33", "O3 | -1.79 -0.84 0.78 | -0.24 -0.12 -0.02 | 0.16 0.00 | -1.26 -1.34", "Ga3 | -1.60 0.77 1.81 | 0.15 -0.02 -0.29 | 0.00 0.00 | 2.05 2.03", "O4 | -1.75 -0.78 3.29 | 0.00 -0.11 0.02 | 0.00 0.00 | -1.35 -1.35", "O5 | -1.74 2.30 3.21 | 0.02 0.10 0.04 | 0.00 0.00 | -1.35 -1.35", "Ga4 | 4.36 0.77 -1.17 | -0.14 -0.01 0.01 | 0.00 0.00 | 1.99 2.00", "Ga5 | -4.36 -0.77 1.18 | 0.20 -0.02 -0.01 | 0.00 0.00 | 1.99 2.00", "O6 | -3.58 -2.37 1.59 | -0.06 -0.09 0.14 | 0.01 0.00 | -1.34 -1.34", "O7 | -5.79 -0.76 2.44 | 0.05 0.01 -0.02 | 0.00 0.00 | -1.35 -1.35"]}, "curves_in_HSE06": {"columns": "x | Q in u½Å | the cell's energy in eV above its own minimum, of O_i(-1) | of O_i(-2). Brackets mark a point that the curve leaves out, as one charge's electrons are changing their state there or before it, and a dash one that wasn't obtained.", "points": ["-1.14 | -5.75 | 2.630 | (5.381)", "-0.86 | -4.34 | 1.422 | (4.234)", "-0.58 | -2.92 | 0.616 | (3.391)", "-0.29 | -1.47 | 0.149 | (2.663)", "0.00 | 0.00 | 0.000 | 1.900", "0.25 | 1.26 | 0.104 | 1.209", "0.50 | 2.52 | 0.411 | 0.604", "0.75 | 3.78 | 0.917 | 0.171", "1.00 | 5.03 | 1.621 | 0.000", "1.23 | 6.21 | (2.427) | 0.195", "1.40 | 7.05 | (3.050) | 0.635", "1.57 | 7.91 | – | 1.443", "1.73 | 8.72 | – | 2.651"]}, "host_crystal": {"primitive_cell_Å": ["0.0000 3.0398 0.0000", "-1.3888 0.0000 5.6410", "6.1283 -1.5199 0.0022"], "supercell_matrix": [[-2, -2, -1], [-4, 1, 0], [1, -1, -2]], "nearest_image_Å": 12.6, "means_over_directions_in_r²SCAN": {"optical_permittivity": 3.78, "static_permittivity": 11.0, "mean_longitudinal_optical_phonon_meV": 80}, "masses_of_one_band_and_valley_in_HSE06": {"electron": {"density_of_states": 0.27, "harmonic_mean": 0.27}, "hole": {"density_of_states": 3.7, "harmonic_mean": 3.6}}}, "notes_on_the_results": {"notes_with_values_in_HSE06_unless_they_name_another_method": ["O_i(-1) is never the lowest charge (a negative U), by at least 0.25 eV: 0 and -2 are equal at 3.29 eV from the valence band's edge.", "This O_i(-2) lies 0.04 eV above the lowest that was found at that charge. The level between the two charges' lowest states is at 3.04 eV from the valence band's edge.", "At the other charge's structure O_i(-2) has a lower electronic state than the one whose values are given: by 0.05 eV in r²SCAN (net spin 0 μB).", "When the lowest O_i(-2) was given a hole, it relaxed to a state 0.12 eV above the lowest O_i(-1).", "In HSE06 the range of the hole's barrier includes an extension from a point at which two orbitals seem to mix, which tends to be too high.", "In DD-r²SCAN and HISS an atom ended over 0.25 Å from its start, so the values are for another structure than HSE06's.", "In DD-r²SCAN and HISS an atom moves by over 0.6 Å, so one straight vibration describes the change only roughly.", "In r²SCAN the curves leave out one or more points at or between the minima, from where the energy or slope breaks from their trend, so barriers beyond that are less sure."]}, "run_times": ["HSE06 relaxation and search for lower electronic states in our DFT code, 4 runs (171 atoms): 20 to 32 s each on one H100.", "HSE06 in our DFT code: both charges' relaxations, the points of both curves, and the searches for lower electronic states (171 atoms): 198 s on one H100.", "HSE06 relaxation of the perfect supercell, and band edges in the primitive cell, in our DFT code (170 atoms): 19 s on one H200.", "HSE06 electron–phonon couplings with the band edges in our DFT code (171 atoms): 158 s on one H100.", "DD-r²SCAN in our DFT code: both charges' relaxations, the points of both curves, and the searches for lower electronic states (171 atoms): 292 s on one H100.", "DD-r²SCAN relaxation of the perfect supercell, and band edges in the primitive cell, in our DFT code (170 atoms): 17 s on one H200.", "HISS in our DFT code: both charges' relaxations, the points of both curves, and the searches for lower electronic states (171 atoms): 296 s on one H100.", "HISS relaxation of the perfect supercell, and band edges in the primitive cell, in our DFT code (170 atoms): 51 s on one H200.", "r²SCAN in our DFT code: both charges' relaxations, the points of both curves, and the searches for lower electronic states (171 atoms): 918 s on 32 vCPUs (AMD EPYC 9755).", "r²SCAN relaxation of the perfect supercell, and band edges in the primitive cell, in our DFT code (170 atoms): 20 s on 32 vCPUs (AMD EPYC)."]}